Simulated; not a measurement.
{"step": "CF3C(O)CHC(CF)O* → CF2C(O)CHC(CF)O* + F*", "face": "η₂-CuAl(001)", "about": "Part of a network of reactions for the thermal atomic layer deposition of CuAl on itself. The slab was cut from the crystal at rev-vdW-DF2's lattice (a = 12.064, b = 4.085, c = 6.914 Å), and is 11.3 Å thick, with its lowest 70% of atoms held and Al and Cu outermost. That cell is monoclinic, with β = 124.9°. In rev-vdW-DF2 it had the lowest surface energy of 43 endings of 6 low-index faces that aren't polar, each in its smallest cell, at chemical potentials midway between those of the film's equilibria with its two neighbouring solids. In rev-vdW-DF2's tests of this slab with Cl, CO and an adatom, a finer k-mesh than the energies' moved an energy of adsorption by up to 0.02 eV (1.6%), a wider cell (where the site was the same) by 0.01 eV (1.1%), and more held layers by 0.05 eV (3.6%), where the percentages are of those energies' mean size. The film is taken to be this form of the crystal, though it may grow in another, or be amorphous.", "method": "Plane-wave PAW DFT in our DFT code. rev-vdW-DF2 made the structures and vibrations, from starts that learned potentials proposed, and r²SCAN+rVV10, optB88-vdW and RPBE are single points on those structures. optB88-vdW is close kin to rev-vdW-DF2, so their agreement shows little, and RPBE has no dispersion, so it binds large fragments too weakly. A star marks what is adsorbed. Each fragment is alone in its cell on a clean face, where a film that grows is crowded and rough. Energies are electronic, with no zero-point energy unless they say so. The slab is Al72Cu66, with its lowest 96 atoms held, in a cell of 1.48 nm² by 30 Å, with a dipole correction. Its k-mesh is 2×2 shifted for structures and 3×3 shifted for energies, which are extrapolated from a Gaussian smearing of 0.2 eV. Each energy had a search for lower electronic states. rev-vdW-DF2's also tested for a magnet, and the other methods have spin only where it found one. Wavenumbers are with the slab held still, so by the reduced mass the stretch of a bond to one of its atoms is too low, by up to about half where that atom is much the lighter. Reactants and products are each at their lowest found, and apart, from runs that aren't among those timed here. Atoms count as bonded within 1.22 times the sum of their covalent radii plus 0.1 Å, and hollows of different stacking aren't told apart.", "search": "The learned potential PET-MAD began 18 scans and 40 guesses with the bonds half made, and refined the lowest, which it also tried at 24 other places. Another learned potential climbed from 32 copies of the lowest tops. DFT tried 4 of the lowest paths, and a lower one may exist. Moves between sites and conformers are taken to be faster than the step. One calculator jumped between all these structures, which is the likely cause of any warning on its trajectory's energy.", "known_errors": ["Against 15 barriers of small molecules on Ru, Rh, Ir and NiAl, derived from measurements (three are those of functionals that match molecular beams, one of them RPBE), the mean absolute error was 0.41 eV (46% of the mean size) in rev-vdW-DF2, 0.50 (55%) in r²SCAN+rVV10, 0.35 (39%) in optB88-vdW and 0.16 (18%) in RPBE. On average rev-vdW-DF2 put the 7 from the gas 0.56 eV (77%) too low, the 5 splittings on the surface 0.29 eV (31%) too low and the 3 recombinations 0.28 eV (22%) too high. In rev-vdW-DF2, 29 differences between them of over 0.2 eV (0.87 on average) were 58% off, and 86% had the right sign. So rev-vdW-DF2 missed our pass mark (0.2 eV and 25%, with differences under 50% off and 85% right in sign). RPBE met it. Trends between faces are barely tested. No measured case had a halogen, a precursor or a large ligand, or was on Mo or a silicide.", "A random 162 steps were searched again on PET-MAD alone, about three times as hard and from another seed. In rev-vdW-DF2 its top was over 0.1 eV lower (about 14% of a typical barrier) in 24, and that much higher in 11. Only 10 of the lower ones were converged saddles that lead to the products, and those were at most 0.5 eV lower.", "As a test of the program alone, VASP made r²SCAN+rVV10 single points on the same structures for 1099 steps of smaller fragments without spin. Its barriers differed from our DFT code's by a mean 0.004 eV (0.6% of their mean size), and by at most 0.03."], "outcome": "The top is a saddle that was converged on DFT's forces, with a negative curvature along its mode. DFT relaxations from its two sides gave the structures before and after it. Those could stop at 0.05 eV/Å, so either may be a shelf and no true minimum.", "top_above_the_reactants_eV": {"rev-vdW-DF2": 0.24, "r²SCAN+rVV10": 0.23, "optB88-vdW": 0.21, "RPBE": 0.4, "range": "0.19 eV, 70% of their mean size (0.03 eV without RPBE)"}, "reaction_energy_eV": {"rev-vdW-DF2": -1.53, "r²SCAN+rVV10": -1.55, "optB88-vdW": -1.69, "RPBE": -1.03, "range": "0.66 eV, 46% of their mean size (0.16 eV without RPBE)", "signs": "agree"}, "rates": {"about": "By transition-state theory, at kT/h over the highest in free energy of the top and the two sides, with no tunnelling, diffusion or count of equivalent paths. Where two fragments meet, a constant is per site, and is to be multiplied by both coverages. The adsorbate's atoms vibrate harmonically on a rigid slab, with imaginary modes and those under 50 cm⁻¹ raised to that, which understates the entropy of what is loosely bound.", "°C": [200, 300, 400], "forward": {"rev-vdW-DF2_zero_point_change_to_the_top_eV": -0.03, "rev-vdW-DF2_prefactor_over_the_top_at_300_°C_per_s": "2.2e+12", "log10_rate_constant_per_s": {"rev-vdW-DF2": [10.1, 10.5, 10.8], "r²SCAN+rVV10": [10.2, 10.6, 10.9], "optB88-vdW": [10.4, 10.7, 11.0], "RPBE": [8.4, 9.1, 9.7], "range": [2.0, 1.6, 1.3], "range_without_RPBE": [0.3, 0.2, 0.2]}}, "backward": {"rev-vdW-DF2_zero_point_change_to_the_top_eV": 0.08, "rev-vdW-DF2_prefactor_over_the_top_at_300_°C_per_s": "8.8e+12", "log10_rate_constant_per_s": {"rev-vdW-DF2": [-6.7, -3.3, -0.9], "r²SCAN+rVV10": [-6.8, -3.4, -1.0], "optB88-vdW": [-8.1, -4.5, -1.9], "RPBE": [-3.0, -0.3, 1.7], "range": [5.1, 4.2, 3.6], "range_without_RPBE": [1.4, 1.2, 1.0]}}}, "in_rev-vdW-DF2": {"apart": {"CF3C(O)CHC(CF)O*": "O to 1 Al (×2); C to 2 Al", "F*": "F to 1 Al", "CF2C(O)CHC(CF)O*": "O to 1 Al (×2); C to 1 Al (×2); F to 1 Al (×2)"}, "along_the_path": {"before": {"eV_against_the_top_on_the_structures_mesh": -0.14, "parting_C9–F10_Å": 1.38, "bonded": "O to 1 Al (×2); C to 1 Al"}, "top": {"eV_against_the_top_on_the_structures_mesh": 0.0, "parting_C9–F10_Å": 1.58, "bonded": "O to 1 Al (×2); C to 1 Al; F to 1 Al"}, "after": {"eV_against_the_top_on_the_structures_mesh": -0.89, "parting_C9–F10_Å": 3.04, "bonded": "O to 1 Al (×2); C to 1 Al; F to 1 Al"}}, "at_the_top": {"bonds_to_the_slab_Å": {"O1–Al(s)": [1.77], "C3–Al(s)": [1.99], "O8–Al(s)": [1.81], "F10–Al(s)": [2.06]}, "own_bonds_Å": {"O1–C2": 1.36, "C2–C3": 1.37, "C3–F4": 1.38, "C2–C5": 1.46, "C5–C7": 1.37, "C7–O8": 1.33, "C7–C9": 1.49, "C9–F10": 1.58, "C9–F11": 1.32, "C9–F12": 1.32}, "bader_charge_e": -2.54, "bader_charges_e": {"O1": -1.34, "C2": 0.55, "C3": -0.12, "F4": -0.65, "C5": -0.0, "C7": 0.65, "O8": -1.31, "C9": 1.56, "F10": -0.69, "F11": -0.62, "F12": -0.63}, "work_function_eV": {"clean": 4.1, "with_it": 4.51}, "largest_move_of_a_slab_atom_Å": 0.47, "wavenumbers_cm-1": "152i 44 63 79 118 137 163 185 203 235 267 300 317 354 385 425 442 477 515 579 603 641 675 737 819 885 964 1032 1091 1176 1216 1265 1338 1467 1555 3089", "structure_Å": "O1 0.00 0.00 1.87; C2 0.20 -1.27 2.33; C3 -0.69 -2.25 1.98; F4 -0.57 -3.44 2.67; C5 1.47 -1.46 3.01; H6 1.87 -0.63 3.59; C7 2.27 -2.54 2.76; O8 1.98 -3.58 1.98; C9 3.67 -2.58 3.28; F10 4.67 -2.25 2.10; F11 4.11 -3.76 3.65; F12 4.01 -1.66 4.17; Al(s) 0.46 0.50 0.23; Al(s) -1.70 -2.31 0.27; Al(s) 1.78 -3.32 0.20; Al(s) 4.53 -2.39 0.05"}}, "notes": ["Whatever has over nine atoms other than H is in a wider cell than the rest. Each energy is taken against its own cell's clean slab."], "run_times": ["a search for a fragment's poses with the learned potential PET-MAD (150 atoms): 1,914 s on 16 vCPUs (Intel Xeon).", "a search for a step's saddles with the learned potential PET-MAD (150 atoms): 1,781 s on 16 vCPUs (AMD EPYC).", "rev-vdW-DF2 search for a saddle and its ends in our DFT code, with the learned potential PET-MAD choosing the steps, 2 runs (150 atoms): 2,142 to 2,699 s each on 16 vCPUs (Intel Xeon).", "rev-vdW-DF2 relaxation of a slab in our DFT code (138 atoms): 83 s on 16 vCPUs (AMD EPYC).", "rev-vdW-DF2 single point on a slab in our DFT code, with a search for lower electronic states, 3 runs (138 to 150 atoms): 58 to 1,612 s each on 16 vCPUs (AMD EPYC, Intel Xeon).", "r²SCAN+rVV10 single point on a slab in our DFT code, with a search for lower electronic states, 2 runs (138 to 150 atoms): 311 to 407 s each on 16 vCPUs (AMD EPYC).", "optB88-vdW single point on a slab in our DFT code, with a search for lower electronic states, 2 runs (138 to 150 atoms): 238 to 317 s each on 16 vCPUs (Intel Xeon).", "RPBE single point on a slab in our DFT code, with a search for lower electronic states, 2 runs (138 to 150 atoms): 116 to 166 s each on 16 vCPUs (Intel Xeon).", "searches for saddles and their ends with a learned potential, and not DFT (150 atoms): 22 s on one shared H100.", "rev-vdW-DF2 force constants of an adsorbate by finite differences in our DFT code, 2 runs (150 atoms): 1,115 to 3,339 s each on 16 vCPUs (AMD EPYC, Intel Xeon)."]}